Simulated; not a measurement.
{"formula": "KV(SO4)2", "space_group": "R-3", "property": "electronic permittivity and Born charges", "method": {"name": "HSE06 perturbation theory, with the ions held, on the structure from r²SCAN+U (U = 1 eV on V), in its magnetic order", "program": "dft", "known_error": "In our tests of HSE06 on 15 magnetic insulators, beside four in which it gave no value or didn't finish, the electronic permittivity was typically 6% from the measured one, and no crystal's mean error was much over 10%, except in two compounds of Eu, whose values were 20 and 51% too high."}, "notes": ["The indices and the reflectance, at normal incidence, hold well below the gap and above the vibrations, and the polarisability is by Clausius and Mossotti's relation. A single permittivity is a mean over directions, and the single index and the reflectance follow from the mean electronic permittivity. The principal indices are listed lowest first, and the birefringence is their spread.", "Tensors have x along a and y in the plane of a and b, and a Born tensor is that of the atom at its site's listed position, with a row for each direction of the field. An element's sites are numbered in the structure's order.", "The structure's stability wasn't tested in HSE06.", "The remaining notes are on the crystal's structure and ground state.", "In our tests on oxides, the gap in r²SCAN with a U missed measured ones by 0.5 eV on average, and was about as often too wide as too narrow.", "r²SCAN+U can choose the wrong magnetic order, or give one to a crystal that really has none."], "caution": "The crystal's structure or ground state is in some doubt; see the notes after the results.", "structure": {"cell": {"a": 4.805, "c": 23.699}, "sites": [["K", "3a", 0, 0, 0], ["V", "3b", 0, 0, 0.5], ["S", "6c", 0, 0, 0.2381], ["O", "6c", 0, 0, 0.2993], ["O", "18f", 0.0287, 0.3902, 0.8834]], "relaxed_in": "r²SCAN+U (U = 1 eV on V)", "starting_structure": "a calculated one from the Materials Project"}, "values": {"electronic_permittivity": 2.7, "refractive_index": 1.64, "principal_refractive_indices": [1.602, 1.661, 1.661], "birefringence": 0.059, "reflectance_below_the_gap": 0.059, "electronic_polarisability_Å3_per_formula_unit": 13.6, "electronic_permittivity_tensor": [[2.76, 0, 0], [0, 2.76, 0], [0, 0, 2.57]], "born_charges_e": [{"site": "K", "mean": 1.26, "tensor": [[1.22, 0.01, 0], [-0.01, 1.22, 0], [0, 0, 1.35]]}, {"site": "V", "mean": 3.78, "tensor": [[4.12, -0.61, 0], [0.61, 4.12, 0], [0, 0, 3.1]]}, {"site": "S", "mean": 4.06, "tensor": [[4.22, 0.73, 0], [-0.73, 4.22, 0], [0, 0, 3.75]]}, {"site": "O1", "mean": -1.41, "tensor": [[-1.05, -0.09, 0], [0.09, -1.05, 0], [0, 0, -2.12]]}, {"site": "O2", "mean": -1.72, "tensor": [[-2.17, -0.97, -0.83], [-0.74, -1.72, -0.51], [-0.62, -0.41, -1.29]]}]}, "ground_state": {"method": "r²SCAN+U", "program": "dft", "energy_above_hull_meV_per_atom": 0, "magnetic_order": "ferromagnetic", "kind_of_order_is_decided_in_this_method": false}, "notes_on_the_results": {"notes": ["The remaining notes are on the crystal's structure and ground state.", "The magnetic order is undecided, since the lowest states are too close to rank with confidence."]}, "run_times": {"this_property": ["HSE06 single point (12 atoms, 32 k-points, spin-polarised): 37 s on 16 vCPUs (Intel Xeon).", "HSE06 DFPT permittivity and Born charges with their ground state (12 atoms, 32 k-points, further k-points of its own for the field's response, spin-polarised): 73 s on 16 vCPUs (AMD EPYC).", "Together these used 29 vCPU-minutes."]}}